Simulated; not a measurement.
{"formula": "La2MgRhO6", "space_group": "P2_1/c", "property": "effective masses", "method": {"name": "HSE06 without spin–orbit coupling or phonons, as the bare bands' conductivity masses, averaged over each edge's carriers at 300 K", "program": "dft"}, "notes": ["Coordinates of k are in the reciprocal axes of the conventional cell.", "The remaining notes are on the crystal's structure and ground state.", "r²SCAN can choose the wrong magnetic order, or give one to a crystal that really has none."], "caution": "Some of these results are doubtful; see the notes after them.", "values": {"electron_mass_mₑ": 4.1, "electron_mass_in_the_lightest_direction_mₑ": 2.0, "electron_mass_in_the_heaviest_direction_mₑ": 11, "electron_density_of_states_mass_mₑ": 2.6, "effective_density_of_conduction_states_at_300_K_per_cm3": 1.1e+20, "hole_mass_mₑ": 4.2, "hole_mass_in_the_lightest_direction_mₑ": 2.9, "hole_mass_in_the_heaviest_direction_mₑ": 18, "hole_density_of_states_mass_mₑ": 4.6, "effective_density_of_valence_states_at_300_K_per_cm3": 2.5e+20}, "structure": {"cell": {"a": 5.583, "b": 5.621, "c": 9.595, "beta": 125.2}, "sites": [["La", "4e", 0.2393, 0.0388, 0.7487], ["Mg", "2a", 0, 0, 0], ["Rh", "2d", 0.5, 0, 0.5], ["O", "4e", 0.1673, 0.2113, 0.4549], ["O", "4e", 0.2531, 0.7176, 0.459], ["O", "4e", 0.3319, 0.0162, 0.2538]], "relaxed_in": "r²SCAN", "starting_structure": "a measured one from the Crystallography Open Database"}, "ground_state": {"method": "r²SCAN", "program": "dft", "energy_above_hull_meV_per_atom": 0, "magnetic_order": "ferromagnetic", "kind_of_order_is_decided_in_this_method": false}, "notes_on_the_results": {"notes": ["Electrons at 300 K, from the DFT code's levels in HSE06, without spin–orbit coupling, which isn't set up here for magnets. The sums are on a k-mesh of 640 points, which is filled where there are carriers. HSE06's levels were found at 274 distinct points, and give a gap of 1.50 eV. The electrons lie in one valley at the zone-boundary point k = (0.5, 0, 0).", "Over all their valleys, the conductivity mass is 2.02 mₑ at 9° from c, 6.76 at 9° from the normal to the bc plane and 11.3 along b, with a harmonic mean of 4.10. The density-of-states mass is 2.64 mₑ, and so the complexity factor is 0.5, which is that mass over the conductivity mass's harmonic mean in all three directions, both unrounded, to the power 3/2. Somewhere among the calculated states within 0.1 eV of the edge, the band meets the next of its spin.", "The electrons' edge is of the minority spin. The density-of-states mass is that of one band with both spins which would hold as many carriers. The masses are averaged over any magnetic domains, with the moments held in their order, which a real crystal may have lost at 300 K.", "Holes at 300 K, from the DFT code's levels in HSE06, without spin–orbit coupling, which isn't set up here for magnets. The sums are on a k-mesh of 1,440 points, which is filled where there are carriers. HSE06's levels were found at 531 distinct points, and give a gap of 1.50 eV. The holes lie in two valleys near k = (0.5, 0.41, 0).", "Over all their valleys, the conductivity mass is 2.89 mₑ at 9° from a, 3.17 along b and 17.9 at 9° from the normal to the ab plane, with a harmonic mean of 4.18. The density-of-states mass is 4.58 mₑ, and so the complexity factor is 1.1, which is that mass over the conductivity mass's harmonic mean in all three directions, both unrounded, to the power 3/2. Somewhere among the calculated states within 0.1 eV of the edge, the band meets the next of its spin.", "The holes' edge is of the minority spin. The density-of-states mass is that of one band with both spins which would hold as many carriers. The masses are averaged over any magnetic domains, with the moments held in their order, which a real crystal may have lost at 300 K.", "These values aren't quite converged: between two k-meshes the masses differ by up to 5%, and the complexity factors by up to 3%.", "HSE06 can hold up moments and open a false gap in a compound of a 4d or 5d metal that is really a metal, as many ruthenates and molybdates are.", "Real carriers in bands so narrow often hop as small polarons, which are left out.", "The remaining notes are on the crystal's structure and ground state.", "The magnetic order is undecided, since the lowest states are too close to rank with confidence.", "The gap depends on the order: in r²SCAN and on the same k-points, another state, with opposed spins and no net moment, has a gap of 0.28 eV.", "Without a U, the gap in r²SCAN of a compound with moments on an open d shell can be several times too narrow.", "The ground state leaves out spin–orbit coupling, which is strong on Rh, and can change or remove the moments, and with them the order and any gap."], "on_the_method": {"known_error": "We have no test on magnets or on bands so narrow, and in our tests on 15 crystals without moments and with gaps over 1 eV, HSE06's electron masses were typically 10% from the measured ones, while holes' are less sure."}}, "run_times": {"this_property": ["HSE06 single point with band energies, 70 runs (20 atoms, 36 k-points, spin-polarised): from 4.8 min (bands at 1 k-point) to 25 min (bands at 11 k-points) on 16 vCPUs, summing to 11 h."]}}